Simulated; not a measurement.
{"formula": "SbSI", "space_group": "Pnma", "property": "the elastic constants, and the bulk, shear and Young's moduli", "method": {"name": "small strains, starting from the crystal as relaxed in optB88-vdW", "program": "VASP 6.6.1", "run_in": "optB88-vdW", "as_run": ["VASP strained the relaxed crystal, in optB88-vdW."], "by_quantity": ["bulk modulus: optB88-vdW, Hill's mean"], "in_general": "The cell is strained slightly along each independent direction, its atoms are relaxed, and the elastic constants are read from the stresses, in the ground state's own method and magnetic order. The moduli are Hill's means for a dense polycrystal at 0 K. They say how a perfect crystal gives at first, and nothing of when it yields or breaks. Our DFT code, VASP or ABINIT gives the forces and stresses, and our own scripts fit the constants to them. Outside our DFT code they also relax the atoms, and they correct VASP's stress for its cutoff.", "caveats": ["The moduli of chains, molecules or separate atoms can depend strongly on how dispersion forces are treated. In our tests on seven such crystals, rVV10 multiplied r²SCAN's bulk modulus by 1.0 to 2.1, most in a noble gas and least in those with hydrogen bonds."]}, "notes": ["VASP strained the relaxed crystal, in optB88-vdW.", "The moduli of chains, molecules or separate atoms can depend strongly on how dispersion forces are treated. In our tests on seven such crystals, rVV10 multiplied r²SCAN's bulk modulus by 1.0 to 2.1, most in a noble gas and least in those with hydrogen bonds."], "values": {"bulk_modulus_in_GPa": 20, "shear_modulus_in_GPa": 10, "Young's_modulus_in_GPa": 26}, "structure": {"cell": {"a": 8.654, "b": 4.116, "c": 10.363}, "sites": [["Sb", "4c", 0.1184, 0.25, 0.124], ["S", "4c", 0.3433, 0.25, 0.4551], ["I", "4c", 0.0115, 0.25, 0.6725]], "relaxed_in": "optB88-vdW", "starting_structure": "a measured one from the Crystallography Open Database"}, "notes_on_the_results": {"notes": ["Elastic constants in GPa (atoms relaxed under strains of about 1%, x along a and y in the plane of a and b): C₁₁ = 30.4, C₁₂ = 9.9, C₁₃ = 10.4, C₂₂ = 58.1, C₂₃ = 15.7, C₃₃ = 29.3, C₄₄ = 18.7, C₅₅ = 5.4, C₆₆ = 6.5.", "A polycrystal, by Hill's mean: bulk modulus 20.1 GPa, shear modulus 10.3 GPa, Young's modulus 26.3 GPa, Poisson's ratio 0.28."]}, "run_times": {"this_calculation": ["The learned potential PET-OMat, finite-difference Hessian to precondition DFT's relaxation, 7 runs (12 atoms): 8 to 10 s each on 4 vCPUs (AMD EPYC), summing to 66 s.", "VASP, optB88-vdW relaxation in a fixed cell for the elastic constants, 7 runs (12 atoms, 60 k-points): from 2.6 min (2 steps) to 15 min (3 steps) on 16 vCPUs, summing to 42 min.", "Together these used 11 vCPU-hours."]}}